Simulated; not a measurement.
{"step": "Al(CH3)2F* → Al(CH3)2* + F*", "face": "CoAl(110)", "about": "Part of a network of reactions for the thermal atomic layer deposition of CoAl on itself. The slab was cut from the crystal at rev-vdW-DF2's lattice (a = 2.839 Å), and is 6.2 Å thick, with its lowest 50% of atoms held and Al and Co outermost. It's the face that NiAl and RhAl have lowest in rev-vdW-DF2, and its surface energy is 5% above that of CoAl's own lowest, (210), at the middle of the film's range of chemical potentials. In rev-vdW-DF2's tests of this slab with Cl, CO and an adatom, a finer k-mesh than the energies' moved an energy of adsorption by up to 0.02 eV (0.8%), a wider cell (where the site was the same) by 0.006 eV (0.3%), and more held layers by 0.04 eV (1.9%), where the percentages are of those energies' mean size. The clean slab has no moment in rev-vdW-DF2, but r²SCAN+rVV10 has a magnetic state that is 41 meV an atom lower, which isn't used.", "method": "Plane-wave PAW DFT in our DFT code. rev-vdW-DF2 made the structures and vibrations, from starts that learned potentials proposed, and r²SCAN+rVV10, optB88-vdW and RPBE are single points on those structures. optB88-vdW is close kin to rev-vdW-DF2, so their agreement shows little, and RPBE has no dispersion, so it binds large fragments too weakly. A star marks what is adsorbed. Each fragment is alone in its cell on a clean face, where a film that grows is crowded and rough. Energies are electronic, with no zero-point energy unless they say so. The slab is Al32Co32, with its lowest 32 atoms held, in a cell of 0.91 nm² by 22.5 Å, with a dipole correction. Its k-mesh is 2×2 shifted for structures and 3×3 shifted for energies, which are extrapolated from a Gaussian smearing of 0.2 eV. Each energy had a search for lower electronic states. rev-vdW-DF2's also tested for a magnet, and the other methods have spin only where it found one. Wavenumbers are with the slab held still, so by the reduced mass the stretch of a bond to one of its atoms is too low, by up to about half where that atom is much the lighter. Reactants and products are each at their lowest found, and apart, from runs that aren't among those timed here. Free molecules and solids were relaxed in rev-vdW-DF2 too, in cells and meshes of their own, and each method has one cutoff for them and the slab. Atoms count as bonded within 1.22 times the sum of their covalent radii plus 0.1 Å, and hollows of different stacking aren't told apart.", "search": "The learned potential PET-MAD began 18 scans and 40 guesses with the bonds half made, and refined the lowest, which it also tried at 24 other places. Another learned potential climbed from 32 copies of the lowest tops. DFT tried 4 of the lowest paths, and a lower one may exist. Moves between sites and conformers are taken to be faster than the step. One calculator jumped between all these structures, which is the likely cause of any warning on its trajectory's energy.", "known_errors": ["Against 15 barriers of small molecules on Ru, Rh, Ir and NiAl, derived from measurements (three are those of functionals that match molecular beams, one of them RPBE), the mean absolute error was 0.41 eV (46% of the mean size) in rev-vdW-DF2, 0.50 (55%) in r²SCAN+rVV10, 0.35 (39%) in optB88-vdW and 0.16 (18%) in RPBE. On average rev-vdW-DF2 put the 7 from the gas 0.56 eV (77%) too low, the 5 splittings on the surface 0.29 eV (31%) too low and the 3 recombinations 0.28 eV (22%) too high. In rev-vdW-DF2, 29 differences between them of over 0.2 eV (0.87 on average) were 58% off, and 86% had the right sign. So rev-vdW-DF2 missed our pass mark (0.2 eV and 25%, with differences under 50% off and 85% right in sign). RPBE met it. Trends between faces are barely tested. No measured case had a halogen, a precursor or a large ligand, or was on Mo or a silicide.", "In all 26 whole reactions that were checked against tabulated enthalpies (of metal halides, carbonyls and RuO₄), all four methods put the way from the gaseous precursor to the film too far uphill, by a mean 1.6 to 1.9 eV a molecule (47% to 57% of the mean size). Their spread doesn't show this error, and how it's shared among the steps is unknown.", "A random 162 steps were searched again on PET-MAD alone, about three times as hard and from another seed. In rev-vdW-DF2 its top was over 0.1 eV lower (about 14% of a typical barrier) in 24, and that much higher in 11. Only 10 of the lower ones were converged saddles that lead to the products, and those were at most 0.5 eV lower.", "As a test of the program alone, VASP made r²SCAN+rVV10 single points on the same structures for 1099 steps of smaller fragments without spin. Its barriers differed from our DFT code's by a mean 0.004 eV (0.6% of their mean size), and by at most 0.03."], "outcome": "The top is a saddle that was converged on DFT's forces, with a negative curvature along its mode. DFT relaxations from its two sides gave the structures before and after it. Those could stop at 0.05 eV/Å, so either may be a shelf and no true minimum.", "top_above_the_reactants_eV": {"rev-vdW-DF2": 0.5, "r²SCAN+rVV10": 0.37, "optB88-vdW": 0.53, "RPBE": 0.55, "range": "0.18 eV, 37% of their mean size (0.16 eV without RPBE)"}, "top_above_the_free_molecule_eV": {"rev-vdW-DF2": -0.75, "r²SCAN+rVV10": -1.0, "optB88-vdW": -0.8, "RPBE": 0.08, "range": "1.08 eV, 164% of their mean size (0.25 eV without RPBE)", "signs": "differ, but only by RPBE's"}, "reaction_energy_eV": {"rev-vdW-DF2": 0.43, "r²SCAN+rVV10": 0.33, "optB88-vdW": 0.49, "RPBE": 0.47, "range": "0.16 eV, 37% of their mean size (0.16 eV without RPBE)", "signs": "agree"}, "rates": {"about": "By transition-state theory, at kT/h over the highest in free energy of the top and the two sides, with no tunnelling, diffusion or count of equivalent paths. Where two fragments meet, a constant is per site, and is to be multiplied by both coverages. The adsorbate's atoms vibrate harmonically on a rigid slab, with imaginary modes and those under 50 cm⁻¹ raised to that, which understates the entropy of what is loosely bound.", "°C": [200, 300, 400], "forward": {"rev-vdW-DF2_zero_point_change_to_the_top_eV": -0.02, "rev-vdW-DF2_prefactor_over_the_top_at_300_°C_per_s": "1.4e+13", "log10_rate_constant_per_s": {"rev-vdW-DF2": [8.0, 9.0, 9.6], "r²SCAN+rVV10": [9.4, 10.1, 10.6], "optB88-vdW": [7.7, 8.7, 9.4], "RPBE": [7.6, 8.6, 9.3], "range": [1.8, 1.5, 1.3], "range_without_RPBE": [1.7, 1.4, 1.2]}}, "backward": {"rev-vdW-DF2_zero_point_change_to_the_top_eV": 0.0, "rev-vdW-DF2_prefactor_over_the_top_at_300_°C_per_s": "2.2e+12", "log10_rate_constant_per_s": {"rev-vdW-DF2": [11.5, 11.7, 11.8], "r²SCAN+rVV10": [11.8, 11.9, 12.0], "optB88-vdW": [11.9, 12.0, 12.0], "RPBE": [11.6, 11.7, 11.8], "range": [0.4, 0.3, 0.2], "range_without_RPBE": [0.4, 0.3, 0.2]}}, "from_the_gas": {"about": "Of an ideal gas that is trapped at every collision, and then either leaves or takes this step, on 15 sites a nm².", "collisions_per_site_and_s_at_10_Pa": [9300.0, 8400.0, 7800.0], "log10_chance_per_collision": {"rev-vdW-DF2": [0.0, 0.0, 0.0], "r²SCAN+rVV10": [0.0, 0.0, 0.0], "optB88-vdW": [0.0, 0.0, 0.0], "RPBE": [-5.5, -5.2, -5.0], "range": [5.5, 5.2, 5.0], "range_without_RPBE": [0.0, 0.0, 0.0]}}}, "in_rev-vdW-DF2": {"apart": {"Al(CH3)2F*": "Al to 1 Al and 1 Co; F to 1 Al", "Al(CH3)2*": "Al to 2 Al and 2 Co", "F*": "F to 1 Al and 1 Co"}, "along_the_path": {"before": {"eV_against_the_top_on_the_structures_mesh": -0.51, "parting_Al1–F10_Å": 1.87, "bonded": "Al to 1 Al and 1 Co; F to 1 Al"}, "top": {"eV_against_the_top_on_the_structures_mesh": 0.0, "parting_Al1–F10_Å": 2.72, "bonded": "Al to 2 Al and 1 Co; F to 1 Al"}, "after": {"eV_against_the_top_on_the_structures_mesh": -0.11, "parting_Al1–F10_Å": 3.87, "bonded": "Al to 2 Al and 2 Co; F to 1 Al and 1 Co"}}, "at_the_top": {"bonds_to_the_slab_Å": {"Al1–Co(s)": [2.4], "Al1–Al(s)": [3.06, 3.09], "F10–Al(s)": [1.8]}, "own_bonds_Å": {"Al1–C2": 1.98, "Al1–C6": 1.98}, "bader_charge_e": -0.27, "bader_charges_e": {"Al1": 2.06, "C2": -0.72, "C6": -0.71, "F10": -0.88}, "work_function_eV": {"clean": 5.0, "with_it": 5.04}, "d_band_centre_of_the_bonded_atoms_when_clean_eV": -0.72, "largest_move_of_a_slab_atom_Å": 0.1, "wavenumbers_cm-1": "73i 48 58 73 80 105 124 126 158 168 236 422 543 555 594 634 650 699 1154 1169 1382 1386 1392 1394 2903 2913 2975 2982 2986 3001", "structure_Å": "Al1 0.00 0.00 2.17; C2 -1.59 -0.66 3.14; H3 -2.56 -0.31 2.74; H4 -1.63 -1.77 3.12; H5 -1.54 -0.34 4.20; C6 1.50 0.65 3.28; H7 2.38 -0.01 3.19; H8 1.83 1.65 2.95; H9 1.23 0.70 4.34; F10 -1.36 2.27 1.52; Al(s) -0.33 2.22 0.04; Al(s) -2.05 -0.07 -0.09; Co(s) 0.39 -0.09 -0.20"}}, "notes": ["No barrier was sought between the gas and its adsorbed state."], "run_times": ["a search for a fragment's poses with the learned potential PET-MAD (74 atoms): 471 s on 16 vCPUs (AMD EPYC).", "a search for a step's saddles with the learned potential PET-MAD (74 atoms): 963 s on 16 vCPUs (AMD EPYC).", "rev-vdW-DF2 search for a saddle and its ends in our DFT code, with the learned potential PET-MAD choosing the steps, 2 runs (74 atoms): 438 to 492 s each on 16 vCPUs (AMD EPYC, Intel Xeon).", "rev-vdW-DF2 relaxation of a slab in our DFT code (64 atoms): 17 s on 16 vCPUs (AMD EPYC).", "rev-vdW-DF2 single point on a slab in our DFT code, with a search for lower electronic states, 3 runs (64 to 74 atoms): 11 to 264 s each on 16 vCPUs (AMD EPYC).", "r²SCAN+rVV10 single point on a slab in our DFT code, with a search for lower electronic states, 2 runs (64 to 74 atoms): 62 to 176 s each on 16 vCPUs (AMD EPYC, Intel Xeon).", "optB88-vdW single point on a slab in our DFT code, with a search for lower electronic states, 2 runs (64 to 74 atoms): 23 to 102 s each on 16 vCPUs (AMD EPYC, Intel Xeon).", "RPBE single point on a slab in our DFT code, with a search for lower electronic states, 2 runs (64 to 74 atoms): 15 to 58 s each on 16 vCPUs (AMD EPYC, Intel Xeon).", "searches for saddles and their ends with a learned potential, and not DFT (74 atoms): 29 s on one shared H100.", "rev-vdW-DF2 force constants of an adsorbate by finite differences in our DFT code, 2 runs (74 atoms): 239 to 314 s each on 16 vCPUs (AMD EPYC)."]}